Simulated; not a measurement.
{"formula": "K3BP2", "space_group": "C2/c", "property": "Seebeck coefficient against doping and temperature", "of": {"carriers": "electrons"}, "method": {"name": "Boltzmann equation at a constant relaxation time, on r²SCAN's bands with spin–orbit coupling and without rVV10", "program": "The DFT code and BoltzTraP2 26.3.1", "known_error": "In our only tests with gaps over 1 eV in r²SCAN, on three oxides and TiCoSb, whose gaps reach 2.2 eV, it fell short of all 14 measured coefficients, typically by a third. Our checks add no k-points between the lines that a note describes, so a value can occasionally be off by several times what they show, above all where many bands cross near an edge, as in a supercell."}, "notes": ["Each mass is that of one parabolic band with as many electrons and the same conductivity or Seebeck coefficient.", "The values without an axis are for grains of all orientations side by side. In so low a symmetry the axes are the conductivity's principal ones, which are found anew at each doping and temperature.", "While one sign of carrier conducts, the coefficient depends on how the relaxation time changes with energy, and not on its length. The second set of values has scattering in proportion to the density of states, which in doped crystals missed measurements by more, nearly always falling short, and sometimes had the wrong sign.", "The highest power factor is sought among the dopings of 10¹⁷ to 10²¹ per cm³ that give the coefficient the carriers' own sign, and leave the Fermi level within 0.5 eV of the gap.", "Doping only moves the Fermi level in the static crystal's bands, which is crude at 10²¹ per cm³. Phonon drag and polarons are left out, and whether the crystal can be so doped or so heated isn't calculated.", "The remaining notes are on the crystal's structure and ground state.", "The gap in r²SCAN+rVV10 is typically 20 to 30% too narrow, by our tests."], "structure": {"cell": {"a": 9.245, "b": 8.787, "c": 8.996, "beta": 111.52}, "sites": [["K", "4e", 0, 0.152, 0.25], ["K", "8f", 0.2049, 0.4492, 0.9829], ["B", "4e", 0, 0.7826, 0.25], ["P", "8f", 0.1279, 0.2217, 0.6443]], "relaxed_in": "r²SCAN+rVV10", "starting_structure": "a measured one from the Crystallography Open Database"}, "values": {"net_doping_per_cm3": [1e+18, 1e+19, 1e+20, 1e+21], "seebeck_coefficient_microvolt_per_K": {"300 K": [-532, -335, -154, -52], "600 K": [-630, -432, -241, -91], "900 K": [-686, -488, -293, -118]}, "seebeck_coefficient_with_scattering_by_density_of_states_microvolt_per_K": {"300 K": [-483, -287, -110, -19], "600 K": [-568, -370, -180, -42], "900 K": [-620, -422, -228, -66]}, "seebeck_coefficient_by_axis_microvolt_per_K": {"best conducting": {"300 K": [-533, -336, -156, -54], "600 K": [-633, -435, -244, -93], "900 K": [-689, -491, -296, -119]}, "second": {"300 K": [-532, -336, -155, -54], "600 K": [-632, -434, -243, -91], "900 K": [-687, -489, -294, -115]}, "third": {"300 K": [-527, -330, -145, -33], "600 K": [-608, -410, -217, -75], "900 K": [-664, -466, -271, -111]}}, "conductivity_over_relaxation_time_1e18_per_ohm_m_s": {"300 K": [0.04, 0.4, 3.9, 33], "600 K": [0.037, 0.37, 3.6, 31], "900 K": [0.034, 0.34, 3.3, 28]}, "conductivity_over_relaxation_time_by_axis_1e18_per_ohm_m_s": {"best conducting": {"300 K": [0.076, 0.76, 7.4, 65], "600 K": [0.071, 0.71, 7.0, 62], "900 K": [0.065, 0.65, 6.4, 56]}, "second": {"300 K": [0.03, 0.3, 3.0, 26], "600 K": [0.028, 0.28, 2.8, 24], "900 K": [0.026, 0.26, 2.5, 22]}, "third": {"300 K": [0.014, 0.14, 1.4, 7.3], "600 K": [0.012, 0.12, 1.1, 7.2], "900 K": [0.0097, 0.097, 0.93, 6.7]}}, "undoped_seebeck_coefficient_microvolt_per_K": {"900 K": -665}, "undoped_seebeck_coefficient_with_scattering_by_density_of_states_microvolt_per_K": {"900 K": -950}, "undoped_seebeck_coefficient_by_axis_microvolt_per_K": {"best conducting": {"900 K": -878}, "second": {"900 K": -531}, "third": {"900 K": -30}}, "undoped_conductivity_over_relaxation_time_1e18_per_ohm_m_s": {"900 K": 3.6e-05}, "undoped_conductivity_over_relaxation_time_by_axis_1e18_per_ohm_m_s": {"best conducting": {"900 K": 6.4e-05}, "second": {"900 K": 3e-05}, "third": {"900 K": 1.5e-05}}, "undoped_carriers_of_each_sign_per_cm3": {"900 K": 820000000000000.0}, "fermi_level_above_the_conduction_band_bottom_eV": {"300 K": [-0.09, -0.03, 0.04, 0.23], "600 K": [-0.25, -0.13, 0.0, 0.21], "900 K": [-0.43, -0.25, -0.06, 0.19]}, "conductivity_mass_in_electron_masses": {"300 K": [0.7, 0.7, 0.72, 0.86], "600 K": [0.76, 0.76, 0.77, 0.91], "900 K": [0.84, 0.84, 0.86, 1.0]}, "seebeck_mass_in_electron_masses": {"300 K": [1.3, 1.4, 1.4, 1.8], "600 K": [1.4, 1.4, 1.5, 1.6], "900 K": [1.5, 1.5, 1.5, 1.5]}, "highest_power_factor_over_relaxation_time_1e10_W_per_m_K2_s": {"300 K": null, "600 K": 28, "900 K": 43}, "doping_at_that_power_factor_per_cm3": {"300 K": null, "600 K": 5e+20, "900 K": 6e+20}, "seebeck_coefficient_at_that_power_factor_microvolt_per_K": {"300 K": null, "600 K": -129, "900 K": -158}, "gap_of_these_bands_eV": 2.03}, "ground_state": {"method": "r²SCAN+rVV10", "program": "dft", "energy_above_hull_meV_per_atom": 0, "magnetic_order": "none"}, "notes_on_the_results": {"notes": ["The bands have a gap of 2.03 eV, against a gap of 2.03 eV without spin–orbit coupling.", "Within 0.3 eV of their bottom, the conduction bands have minima at a point near k = (0.6, 0, −0.44) (2 valleys) and at Γ (one valley, 0.19 eV higher). Here k is in the reciprocal axes of the conventional cell. Valleys with a barrier of under 15 meV between them count as one. Where two bands cross, the interpolation can make the crossing look like a valley.", "The sums count the calculated bands' states within 1.2 eV of the band edges, with BoltzTraP2's limit on the Fermi function's argument (fd._FD_XMAX) set to 60. For the second set, our script finds the mean squared velocity at each energy in bins of 0.005 meV, on up to eight randomly shifted k-meshes.", "BoltzTraP2 interpolated the bands from 807 k-points that symmetry leaves distinct, and misses further points near the edges by about 1 meV. The crystal's lattice planes lie up to 8.4 Å apart, so each k-point near a band edge was put on a line of 12 across the zone, at right angles to those planes. As a check, the sums were repeated with lines of half as many, and with a Fourier series that is smoother from one line to the next, each time with other random shifts. That changes the given tables of Seebeck coefficients and conductivities by 4% or less, with a coefficient's size taken as at least 86 μV/K and at most 500. Any that it changes by over 5%, or doesn't give, is null, as is an axis's coefficient wherever its conductivity is. So is any mass or power factor that rests on one, or itself changes by over 10%, or whose best doping isn't settled.", "The undoped values hang on the gap, and the coefficient above all on the assumption that electrons and holes have the same relaxation time. At 900 K they hold only for a perfect crystal, since a real one's defects can outnumber so few carriers. At 300 and 600 K so few carriers cross the gap that they aren't given."]}, "run_times": {"this_property": ["r²SCAN single point (12 atoms, 32 k-points): 10 s on 4 vCPUs (AMD EPYC).", "r²SCAN single point (12 atoms, 147 k-points): 8 s on 16 vCPUs (AMD EPYC).", "r²SCAN single point with band energies (12 atoms, 32 k-points, bands at 74 k-points): 10 s on 16 vCPUs (AMD EPYC).", "r²SCAN single point with band energies, 2 runs (12 atoms, 32 k-points): 12 s (bands at 15 k-points) and 13 s (bands at 30 k-points) on 4 vCPUs (AMD EPYC).", "r²SCAN+SOC single point with band energies, 3 runs (12 atoms, 32 k-points): from 16 s (bands at 44 k-points) to 58 s (bands at 167 k-points) on 16 vCPUs (AMD EPYC), summing to 94 s.", "r²SCAN+SOC single point with band energies, 3 runs (12 atoms, 32 k-points): from 44 s (bands at 198 k-points) to 57 s (bands at 199 k-points) on 16 vCPUs (Intel Xeon), summing to 2.5 min.", "BoltzTraP2, band interpolation and Boltzmann transport, 3 runs (12 atoms, 9 bands): from 9 s to 15 s (both of those: 807 irreducible k-points) on 4 vCPUs (AMD EPYC), summing to 34 s.", "BoltzTraP2, band interpolation and search for valleys (12 atoms, 9 bands, 217 irreducible k-points): 3 s on 4 vCPUs (AMD EPYC).", "Together these used 75 vCPU-minutes."]}}